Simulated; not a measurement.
{"formula": "Pd2P2O7", "space_group": "C2/c", "property": "Bader charges", "method": {"name": "r²SCAN, with Bader's analysis of the density", "program": "our DFT code", "known_error": "In our tests on over 100 crystals, our DFT code's and VASP's mean charges of an element differed by 0.01 e in the median, and by about 0.3 e at most, in perchlorates, where our DFT code's match a calculation with all the electrons."}, "notes": ["Sites are numbered by element in the order of the structure's list, and are given only where an element's atoms differ by 0.05 e or more.", "A Bader charge is not an oxidation state: in a salt it's usually smaller, and in an alloy it also counts how the atoms share the space.", "Our own script averages the atoms' charges, and gives any maximum of the density on a bond between two like atoms of a non-metal or metalloid to those atoms.", "The remaining notes are on the crystal's structure and ground state.", "In our tests on compounds of Rh, Ir, Pd, Pt or Au with oxygen or a halogen, the gap in r²SCAN was typically 30 to 50% narrower than HSE06's, which may itself be too wide."], "caution": "The crystal's structure or ground state is in some doubt; see the notes after the results.", "values": {"mean_charges_e": {"Pd": 1.07, "P": 3.86, "O": -1.41}, "charges_of_unlike_sites_e": {"Pd1": 1.04, "Pd2": 1.1, "O1": -1.6, "O2": -1.32, "O3": -1.41, "O4": -1.4}, "mean_basin_volumes_Å3": {"Pd": 17.3, "P": 2.8, "O": 14.2}}, "structure": {"cell": {"a": 13.194, "b": 5.317, "c": 8.019, "beta": 97.72}, "sites": [["Pd", "4a", 0, 0, 0], ["Pd", "4c", 0.25, 0.25, 0], ["P", "8f", 0.1094, 0.3759, 0.2684], ["O", "4e", 0, 0.5138, 0.25], ["O", "8f", 0.1115, 0.2513, 0.0915], ["O", "8f", 0.1128, 0.1889, 0.4108], ["O", "8f", 0.1902, 0.4237, 0.788]], "relaxed_in": "r²SCAN", "starting_structure": "a calculated one from the Materials Project"}, "ground_state": {"method": "r²SCAN", "program": "our DFT code", "energy_above_hull_meV_per_atom": 0, "magnetic_order": "none"}, "notes_on_the_results": {"notes": ["The remaining notes are on the crystal's structure and ground state.", "Learned potentials relaxed some other structures of this formula and put them higher, and DFT didn't calculate them, so one may still be lower."]}, "run_times": {"this_property": ["Our DFT code, r²SCAN single point with Bader charges (22 atoms, 162 k-points): 17 s on 16 vCPUs (AMD EPYC)."]}}